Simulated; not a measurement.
{"material": "Pnma PdGe(011) on P4/mmm TiAl(101)", "family": "joints between two conductors", "design": {"substrate": "TiAl", "film": "PdGe", "fit": 1}, "method": "One abrupt interface between two stoichiometric slabs in vacuum, at 0 K, with the film strained to the substrate. Indices are on the axes of each space group's standard setting. Each crystal was relaxed beforehand in r²SCAN+rVV10 in VASP. The learned potential PET-MAD ranked its faces and endings, and with D3 chose the arrangement, and but for magnetic metals and some other magnets set the film's thinning and inner displacements and each slab's far face, which DFT holds as they are. r²SCAN+rVV10 in our DFT code (PAW, 480 eV, dipole correction) relaxed up to 6 Å on each side of the interface, and the same atoms of each slab alone, for up to three pairs of endings. The values are those of the pair with the highest work of separation less the cost of its two cuts, which is the potential's less what the bare slabs gain in DFT.", "check_against_measurements": {"summary": "The works were compared with published values for 30 pairs. The 6 pairs of solid elements, whose values rest on estimated surface energies, were 0.27 J/m² off (root mean square), but the 24 of a metal on a carbide, nitride or boride, mostly measured as liquid drops and then raised by 28% (the median by which the solid metals' calculated surface energies exceed their liquids' measured surface tensions), were 1.3 J/m² too high on average, and their differences hardly beat predicting none (1.15 against 1.26 J/m²). The work functions of 41 faces, nearly all of elements, were 0.31 eV off, and 0.11 eV too low on average. Works between other compounds, and the distance, are unchecked. About a fifth of the library was added after this comparison: most of its magnets, ordered alloys and semimetals, every crystal of over 24 atoms, and those with Pr, Nd or a noble gas.", "properties": {"work of separation": {"bar": "missed, with an error in a change of 1.18 J/m², against a bar of 0.45 and 1.44 for predicting no change", "least_change_taken_as_resolved": "1.45 J/m²"}, "contact potential": {"bar": "missed, with an error in a change of 0.41 eV, against a bar of 0.30 and 0.82 for predicting no change", "least_change_taken_as_resolved": "0.45 eV"}}}, "warnings": ["Nothing tests how far the two crystals would react in time, or whether this interface could be grown. Other faces, endings or oxygen contents can give very different values."], "substrate": {"formula": "TiAl", "space_group": "P4/mmm", "lattice_lengths_A": [2.806, 2.806, 4.061], "face": "(101)", "cells_in_the_ending": 1, "outer_planes_before_relaxing": "TiAl, TiAl at 2.3 Å", "on_the_relaxed_bare_face": "each element's outermost atom lies at a depth of 0.0 Å for Al and 0.1 Å for Ti", "bare_work_function_eV": 4.39}, "film": {"formula": "PdGe", "space_group": "Pnma", "lattice_lengths_A": [5.766, 3.518, 6.301], "face": "(011)", "cells_in_the_ending": 1, "outer_planes_before_relaxing": "Ge₂, Pd₂ at 0.8 Å, Pd₂ at 1.2 Å, Ge₂ at 2.0 Å", "on_the_relaxed_bare_face": "each element's outermost atom lies at a depth of 0.0 Å for Ge and 0.9 Å for Pd", "note": "The lattice lengths are the unstrained crystal's, and the bare levels the strained film's.", "bare_work_function_eV": 4.74}, "fit": "2 cells of PdGe(011) on 6 of TiAl(101), with [100] along [010], in 83.1 Å² and 124 atoms; the film is strained by +2.6% and −2.7% in the plane and +0.4% along its normal", "values": {"work_of_separation_J_per_m2": 2.65, "shortest_distance_across_A": 2.42, "contact_potential_eV": 0.35}, "standard_errors": {}, "definitions": {"work_of_separation_J_per_m2": "The energy to part the interface into two relaxed slabs, with the film still strained.", "shortest_distance_across_A": "The shortest distance between an atom of the substrate and one of the film.", "contact_potential_eV": "The film's work function less the substrate's, on the bare faces that join."}, "search": ["the learned potential PET-MAD, with D3's dispersion, relaxed 32 placings, and has a work of separation of 2.69 J/m² for this one", "TiAl ends, before relaxing and in one cell of its face, in TiAl, TiAl at 2.3 Å", "PdGe ends, before relaxing and in one cell of its face, in Ge₂, Pd₂ at 0.8 Å, Pd₂ at 1.2 Å, Ge₂ at 2.0 Å", "TiAl's (101) is (111) on the fcc-like axes that are often used for it"], "other_endings": [], "bonding": "shortest distance across 2.42 Å (Ge–Ti, the film's atom first); contacts within 1.17 times their covalent radii and 0.7 Å of both atoms' shortest: Ge–Ti 7.2 per nm² at 2.42–2.93 Å, Ge–Al 7.2 per nm² at 2.46–2.82 Å, Pd–Al 7.2 per nm² at 2.64–3.03 Å, Pd–Ti 12.0 per nm² at 2.83–3.27 Å", "structure": {"cell_A": [[5.612, 0.0, 0.0], [0.0, 14.809, 0.0], [0.0, 0.0, 35.84]], "symbols": "Ti Al Ti Al Ti Al Ti Al Ti Al Ti Al Ti Al Ti Al Ti Al Ti Al Ti Al Ti Al Ti Al Ti Al Ti Al Ti Al Ti Al Ti Al Ti Al Ti Al Ti Al Ti Al Ti Al Ti Al Ti Al Ti Al Ti Al Ti Al Ti Al Ti Al Ge Ge Pd Pd Pd Pd Ge Ge Ge Ge Pd Pd Pd Pd Ge Ge Ge Ge Pd Pd Pd Pd Ge Ge Ge Ge Pd Pd Pd Pd Ge Ge Ge Ge Pd Pd Pd Pd Ge Ge Ge Ge Pd Pd Pd Pd Ge Ge Ge Ge Pd Pd Pd Pd Ge Ge Ge Ge Pd Pd Pd Pd Ge Ge", "substrate_atoms": 60, "positions_from_the_learned_potential_A": [[5.61, 3.51, 6.98], [1.4, 1.05, 6.86], [5.61, 0.16, 9.26], [1.4, 2.63, 9.24], [0.0, 1.75, 11.55], [1.4, 4.21, 11.55], [5.58, 3.3, 13.84], [1.41, 0.87, 13.85], [5.5, 0.04, 15.99], [1.39, 2.47, 16.19], [5.61, 8.44, 6.98], [1.4, 5.99, 6.86], [5.61, 5.09, 9.26], [1.4, 7.56, 9.24], [0.0, 6.68, 11.55], [1.4, 9.15, 11.55], [0.01, 8.25, 13.8], [1.41, 5.79, 13.86], [0.02, 4.93, 16.13], [1.51, 7.44, 16.01], [5.61, 13.38, 6.98], [1.4, 10.92, 6.86], [5.61, 10.03, 9.26], [1.4, 12.5, 9.24], [0.0, 11.62, 11.55], [1.4, 14.09, 11.55], [0.01, 13.17, 13.84], [1.45, 10.73, 13.84], [0.06, 9.8, 16.0], [1.39, 12.29, 16.12], [2.8, 3.51, 6.98], [4.21, 1.05, 6.86], [2.81, 0.16, 9.26], [4.21, 2.63, 9.24], [2.81, 1.75, 11.55], [4.21, 4.21, 11.55], [2.77, 3.37, 13.87], [4.15, 0.85, 13.82], [2.68, 14.78, 16.27], [4.08, 2.38, 16.02], [2.8, 8.44, 6.98], [4.21, 5.99, 6.86], [2.81, 5.09, 9.26], [4.21, 7.56, 9.24], [2.81, 6.68, 11.55], [4.21, 9.15, 11.55], [2.83, 8.3, 13.85], [4.2, 5.79, 13.87], [2.83, 4.94, 16.25], [4.23, 7.38, 16.11], [2.8, 13.38, 6.98], [4.21, 10.92, 6.86], [2.81, 10.03, 9.26], [4.21, 12.5, 9.24], [2.81, 11.62, 11.55], [4.21, 14.09, 11.55], [2.81, 13.22, 13.89], [4.21, 10.74, 13.86], [2.89, 9.88, 16.27], [4.21, 12.34, 16.17], [3.23, 5.07, 28.97], [2.36, 8.77, 28.98], [4.18, 7.29, 28.12], [1.41, 10.99, 28.12], [4.14, 10.26, 27.9], [1.45, 6.56, 27.9], [5.22, 5.05, 27.19], [0.37, 8.76, 27.19], [3.12, 6.78, 25.97], [2.47, 10.48, 25.98], [4.24, 8.94, 25.18], [1.34, 5.24, 25.19], [4.18, 12.02, 24.84], [1.4, 8.32, 24.84], [5.23, 6.79, 24.04], [0.36, 10.5, 24.04], [3.16, 8.58, 22.92], [2.41, 4.89, 22.93], [4.2, 10.76, 22.14], [1.36, 7.09, 22.11], [4.16, 6.4, 21.8], [1.4, 10.09, 21.77], [5.23, 8.57, 20.9], [0.34, 4.9, 21.01], [3.11, 10.38, 19.86], [2.4, 6.81, 19.81], [4.18, 5.29, 19.06], [1.35, 8.92, 18.71], [4.12, 8.25, 18.61], [1.43, 11.79, 18.75], [4.96, 10.6, 18.18], [0.4, 6.67, 18.07], [3.23, 12.48, 28.97], [2.36, 1.37, 28.98], [4.18, 14.69, 28.12], [1.41, 3.59, 28.12], [4.14, 2.86, 27.9], [1.45, 13.97, 27.9], [5.22, 12.46, 27.19], [0.37, 1.35, 27.19], [3.12, 14.18, 25.97], [2.47, 3.08, 25.98], [4.24, 1.54, 25.18], [1.34, 12.65, 25.19], [4.18, 4.62, 24.84], [1.4, 0.92, 24.84], [5.23, 14.2, 24.04], [0.36, 3.09, 24.04], [3.17, 1.18, 22.92], [2.41, 12.29, 22.92], [4.21, 3.36, 22.13], [1.36, 14.49, 22.12], [4.16, 13.81, 21.79], [1.41, 2.7, 21.76], [5.25, 1.19, 20.89], [0.33, 12.3, 20.98], [3.17, 3.01, 19.84], [2.5, 14.31, 19.85], [4.18, 12.83, 18.9], [1.43, 1.59, 18.75], [4.23, 0.92, 18.56], [1.47, 4.49, 18.78], [5.13, 3.19, 18.09], [0.62, 14.05, 18.18]], "relaxed_positions_A": [[5.61, 3.51, 6.98], [1.4, 1.05, 6.86], [5.61, 0.16, 9.26], [1.4, 2.63, 9.24], [0.0, 1.75, 11.55], [1.4, 4.21, 11.55], [5.59, 3.27, 13.86], [1.41, 0.86, 13.86], [5.53, 0.03, 15.99], [1.4, 2.46, 16.21], [5.61, 8.44, 6.98], [1.4, 5.99, 6.86], [5.61, 5.09, 9.26], [1.4, 7.56, 9.24], [0.0, 6.68, 11.55], [1.4, 9.15, 11.55], [0.01, 8.23, 13.8], [1.41, 5.78, 13.88], [0.0, 4.91, 16.15], [1.49, 7.44, 16.02], [5.61, 13.38, 6.98], [1.4, 10.92, 6.86], [5.61, 10.03, 9.26], [1.4, 12.5, 9.24], [0.0, 11.62, 11.55], [1.4, 14.09, 11.55], [0.01, 13.13, 13.86], [1.46, 10.73, 13.86], [0.06, 9.8, 16.01], [1.4, 12.29, 16.14], [2.8, 3.51, 6.98], [4.21, 1.05, 6.86], [2.81, 0.16, 9.26], [4.21, 2.63, 9.24], [2.81, 1.75, 11.55], [4.21, 4.21, 11.55], [2.77, 3.35, 13.9], [4.16, 0.84, 13.82], [2.7, 14.79, 16.31], [4.1, 2.37, 16.03], [2.8, 8.44, 6.98], [4.21, 5.99, 6.86], [2.81, 5.09, 9.26], [4.21, 7.56, 9.24], [2.81, 6.68, 11.55], [4.21, 9.15, 11.55], [2.83, 8.29, 13.88], [4.2, 5.78, 13.89], [2.82, 4.95, 16.3], [4.23, 7.38, 16.11], [2.8, 13.38, 6.98], [4.21, 10.92, 6.86], [2.81, 10.03, 9.26], [4.21, 12.5, 9.24], [2.81, 11.62, 11.55], [4.21, 14.09, 11.55], [2.82, 13.22, 13.91], [4.2, 10.74, 13.87], [2.88, 9.87, 16.32], [4.21, 12.33, 16.18], [3.22, 5.14, 29.0], [2.35, 8.84, 29.01], [4.17, 7.36, 28.15], [1.4, 11.06, 28.15], [4.13, 10.33, 27.93], [1.44, 6.63, 27.93], [5.21, 5.12, 27.22], [0.36, 8.82, 27.22], [3.11, 6.85, 26.0], [2.46, 10.55, 26.01], [4.23, 9.01, 25.21], [1.34, 5.31, 25.22], [4.17, 12.09, 24.87], [1.39, 8.39, 24.87], [5.22, 6.86, 24.07], [0.35, 10.56, 24.07], [3.14, 8.61, 22.96], [2.41, 4.92, 22.95], [4.2, 10.78, 22.17], [1.35, 7.11, 22.13], [4.14, 6.44, 21.83], [1.38, 10.14, 21.78], [5.23, 8.61, 20.93], [0.32, 4.93, 21.01], [3.12, 10.33, 19.88], [2.4, 6.79, 19.82], [4.17, 5.26, 19.05], [1.37, 8.9, 18.66], [4.13, 8.23, 18.61], [1.45, 11.76, 18.74], [4.98, 10.58, 18.18], [0.39, 6.65, 18.09], [3.22, 12.54, 29.0], [2.35, 1.43, 29.01], [4.17, 14.76, 28.15], [1.4, 3.65, 28.15], [4.13, 2.92, 27.93], [1.44, 14.03, 27.93], [5.21, 12.52, 27.22], [0.36, 1.42, 27.22], [3.11, 14.25, 26.0], [2.46, 3.14, 26.01], [4.23, 1.61, 25.21], [1.34, 12.71, 25.22], [4.17, 4.68, 24.87], [1.39, 0.98, 24.87], [5.22, 14.26, 24.07], [0.35, 3.16, 24.07], [3.15, 1.21, 22.96], [2.41, 12.32, 22.95], [4.21, 3.38, 22.17], [1.35, 14.51, 22.14], [4.15, 13.85, 21.81], [1.41, 2.73, 21.78], [5.25, 1.21, 20.9], [0.3, 12.32, 20.97], [3.17, 2.99, 19.86], [2.5, 14.28, 19.87], [4.17, 12.8, 18.9], [1.43, 1.56, 18.77], [4.23, 0.88, 18.53], [1.48, 4.47, 18.74], [5.15, 3.16, 18.1], [0.6, 14.03, 18.2]], "largest_force_eV_per_A": 0.018}, "run_times": ["structure search with the learned potential PET-MAD and D3 (124 atoms): 137 s on 16 vCPUs (Intel Xeon).", "r²SCAN+rVV10 relaxation of a slab in our DFT code, 3 runs (60 to 124 atoms): 83 to 396 s each on 16 vCPUs (AMD EPYC, Intel Xeon).", "r²SCAN+rVV10 single point of a slab in our DFT code, 3 runs (60 to 124 atoms): 37 to 186 s each on 16 vCPUs (AMD EPYC, Intel Xeon)."]}